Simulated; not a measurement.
{"formula": "Zn2Te3O8", "space_group": "C2/c", "property": "relaxed structure and formation energy", "method": {"name": "r²SCAN", "program": "our DFT code", "known_error": "On oxides and halides in our tests, it missed measured formation enthalpies by 0.07 eV per atom and volumes by 1% on average. Its competing phases and elements may have used any of our builds. Put on one zero, their energies agreed within 0.13 meV per atom in nine of ten, but about one magnetic run in fifty ended in another state."}, "notes": ["A learned potential took the relaxation's first steps, and DFT finished it. No distortion of lower symmetry was looked for, except any that an order of spins or orbitals brings, so the crystal may be unstable against one.", "The values with spin–orbit coupling rest on a further run, with no atom moved. All the others leave it out. In our tests on six compounds, our DFT code and VASP differed by 0.01 eV per atom on average in the coupling's effect on the formation energy.", "The hull is built from a list of measured and predicted phases of these elements, in the same method. Most of those were relaxed by a learned potential and then loosely by DFT, which in a few left the potential's cell as it was.", "A label such as Te1 counts that element's sites, in the structure's order.", "The formation energy is relative to hcp Zn, trigonal Te and O₂ molecules.", "Our list of phases has no other structure of this formula, so none was compared.", "The gap in r²SCAN is typically 20 to 30% too narrow, by our tests."], "structure": {"cell": {"a": 12.696, "b": 5.192, "c": 11.833, "beta": 99.71}, "sites": [["Zn", "8f", 0.2275, 0.2197, 0.3427], ["Te", "4e", 0, 0.8664, 0.25], ["Te", "8f", 0.1368, 0.2035, 0.0534], ["O", "8f", 0.0815, 0.0908, 0.3545], ["O", "8f", 0.1133, 0.1037, 0.6411], ["O", "8f", 0.1971, 0.388, 0.1863], ["O", "8f", 0.2355, 0.5179, 0.4624]], "relaxed_in": "r²SCAN", "before_relaxation": {"source": "a measured one from the Crystallography Open Database", "space_group": "C2/c", "cell": {"a": 12.71, "b": 5.21, "c": 11.82, "beta": 100}, "sites": [["Zn", "8f", 0.228, 0.2112, 0.3455], ["Te", "4e", 0, 0.8615, 0.25], ["Te", "8f", 0.1368, 0.196, 0.0544], ["O", "8f", 0.0788, 0.072, 0.356], ["O", "8f", 0.112, 0.12, 0.638], ["O", "8f", 0.197, 0.376, 0.1883], ["O", "8f", 0.239, 0.5, 0.465]]}}, "values": {"formation_energy_eV_per_atom": -1.279, "energy_above_hull_meV_per_atom": 0, "cohesive_energy_eV_per_atom": 3.78, "band_gap_eV": 3.89, "gap_is_direct": true, "least_direct_gap_eV": 3.89, "density_g_per_cm3": 5.54, "volume_Å3_per_atom": 14.79, "magnetic_order": "none", "formation_energy_with_spin_orbit_eV_per_atom": -1.267, "band_gap_with_spin_orbit_eV": 3.86, "least_direct_gap_with_spin_orbit_eV": 3.86, "dimensions_of_bonding": 3, "is_polar": false, "nearest_neighbours_Å": {"Te–O": 1.88, "Zn–O": 2.0}, "neighbours": {"Zn": "6 O (5 at 2.00 to 2.20 and 1 at 2.59 Å) [ZnO₆ octahedron, uneven bonds, angles 72 to 106°; 1 more O at 3.07 Å]", "Te1": "4 O (2 at 1.88 and 2 at 2.09 Å)", "Te2": "4 O (3 at 1.89 to 1.95 and 1 at 2.30 Å)", "O1": "1 Te at 1.88 Å and 1 Zn at 2.00 Å (Te–O–Zn 125°)", "O2": "2 Te at 1.95 and 2.09 Å and 1 Zn at 2.20 Å", "O3": "1 Te at 1.89 Å and 2 Zn at 2.02 and 2.03 Å", "O4": "2 Te at 1.92 and 2.30 Å and 2 Zn at 2.09 and 2.59 Å"}, "shortest_distances_of_other_pairs_Å": {"Zn–Zn": 3.51}, "lowest_mixture_of_other_formulas": [{"formula": "ZnTeO3", "space_group": "Pbca", "share_of_atoms": 0.769, "formation_energy_eV_per_atom": -1.327, "structure_is_from": "the Materials Project"}, {"formula": "TeO2", "space_group": "P4_32_12", "share_of_atoms": 0.231, "formation_energy_eV_per_atom": -1.056, "structure_is_from": "the Materials Project"}], "energy_above_that_mixture_meV_per_atom": -15}, "measured": ["Measured at an unlisted temperature: a = 12.710 Å, b = 5.210 Å, c = 11.820 Å and β = 100.00° (Naturwissenschaften 53, 273, 1966; COD 1528555). The relaxed volume is 0.3% smaller. In the measured cell, the relaxed fractional coordinates put every atom within 0.11 Å of its measured place.", "The measured enthalpy of formation is −1.373 eV per atom, at 298 K, by acid-solution calorimetry, taken here to be of the form with space group C2/c (Majzlan et al., Geochemistry, 2022).", "The measured standard entropy is 23.02 J/(K·mol of atoms), at 298 K, by relaxation calorimetry (Majzlan et al., Geochemistry, 2022).", "A measured enthalpy of formation is usually for about 298 K, and from the elements in their standard states. It includes zero-point motion and the heat that the compound and its elements take up from 0 K, which a calculated formation energy leaves out.", "Measured: band gap 3.75 eV (single crystal, optical absorption).", "Measured: formation enthalpy -1722 kJ/mol (powder, 298.15 K, acid-solution calorimetry in 5 N HCl).", "Measured: volume 14.82 Å³/atom (diffraction)."], "notes_on_the_results": {"notes": ["Through its 6 O, Zn shares edges with 1 Zn and 2 Te, and corners with 2 Zn (Zn–O–Zn 120°) and 5 Te. Through its 4 O, Te1 shares corners with 4 Zn and 2 Te (Te–O–Te 125°). Through its 4 O, Te2 shares edges with 2 Zn and 1 Te, and corners with 3 Zn and 1 Te (Te–O–Te 125°).", "The relaxed crystal is itself among the listed phases, one from the Materials Project, and the Materials Project or the COD lists a sample in its space group.", "No moments survive from a start with parallel spins.", "The band gap is direct, at a point near k = (0.7, 0.39, −0.35). The valence bands are as high at a point near k = (0.75, 0.31, −0.17), to within 0.01 eV. Here k is in the reciprocal axes of the conventional cell."]}, "run_times": {"relaxation_and_ground_state": ["Our DFT code, r²SCAN single point, 3 runs (26 atoms): from 18 s (24 k-points, spin-polarised) to 49 s (98 k-points) on 4 vCPUs, summing to 90 s.", "Our DFT code, r²SCAN relaxation (26 atoms, 24 k-points, 9 steps): 37 s on 4 vCPUs (Intel Xeon 6975P-C).", "Our DFT code, r²SCAN single point with band energies, 3 runs (26 atoms, 24 k-points): from 17 s (bands at 15 k-points) to 33 s (bands at 81 k-points) on 16 vCPUs, summing to 73 s.", "Our DFT code, r²SCAN+SOC single point with band energies (26 atoms, 24 k-points, bands at 13 k-points): 16 s on 16 vCPUs (Intel Xeon).", "Together these used 32 vCPU-minutes."]}}